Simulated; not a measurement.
{"formula": "Hf5ZrN6", "space_group": "C2/m", "property": "Bader charges", "method": {"name": "r²SCAN, with Bader's analysis of the density", "program": "our DFT code", "known_error": "In our tests on over 100 crystals, our DFT code's and VASP's mean charges of an element differed by 0.01 e in the median, and by about 0.3 e at most, in perchlorates, where our DFT code's match a calculation with all the electrons."}, "notes": ["A Bader charge is not an oxidation state: in a salt it's usually smaller, and in an alloy it also counts how the atoms share the space.", "Our own script averages the atoms' charges, and gives any maximum of the density on a bond between two like atoms of a non-metal or metalloid to those atoms.", "Electrons between the atoms, as in an electride, count as an atom's unless the density has a maximum there.", "The values leave out spin–orbit coupling."], "structure": {"cell": {"a": 5.557, "b": 9.625, "c": 5.554, "beta": 109.46}, "sites": [["Hf", "2a", 0, 0, 0], ["Hf", "4g", 0, 0.3347, 0], ["Hf", "4h", 0, 0.1659, 0.5], ["Zr", "2d", 0, 0.5, 0.5], ["N", "4i", 0.2449, 0, 0.7536], ["N", "8j", 0.2456, 0.1699, 0.246]], "relaxed_in": "r²SCAN", "starting_structure": "a calculated one from the Alexandria database"}, "values": {"mean_charges_e": {"Hf": 2.05, "Zr": 1.83, "N": -2.02}, "mean_basin_volumes_Å3": {"Hf": 11.1, "Zr": 11.8, "N": 12.2}}, "ground_state": {"method": "r²SCAN", "program": "our DFT code", "energy_above_hull_meV_per_atom": 41, "magnetic_order": "none"}, "run_times": {"this_property": ["Our DFT code, r²SCAN single point with Bader charges (12 atoms, 600 k-points): 18 s on 16 vCPUs (AMD EPYC)."]}}